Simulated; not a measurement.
{"formula": "V2CuGa", "space_group": "P4/mmm", "property": "orbital make-up of the electronic states", "method": {"name": "r²SCAN, with Löwdin's projections of the states", "program": "our DFT code", "known_error": "In our tests on 61 crystals, our DFT code and VASP agreed within 0.05 eV on a centre and 1 point on a share nine times in ten, but another choice of orbitals often changes a share by 10 to 60% of itself, and typically moves a centre by 0.1 eV, or by 0.3 for an early metal's d and 0.7 for a metal's p."}, "notes": ["Our DFT code projects the states on free atoms' orbitals, made orthogonal by Löwdin's method, and our own script averages over energy, so counts and shares are approximate.", "A shell's centre is the mean energy of the middle 80% of its filled states, over all its element's atoms, and its marks are the means around their 10% and 90% points. Its count includes its share of the bonds, so a formally empty shell has one too.", "Energies are from the Fermi level, and states are counted down to −12 eV, or −17 for V 3d, Ga 4s and Ga 4p. A shell may have gaps between its marks, so its centre is a mean and needn't be a level. Weight in a distant band can pull a mark far out, and the centre too.", "Densities of states are of both spins, and are converged to about 5%, except beside narrow peaks and in dips. Those at the Fermi level are averaged over about 0.1 eV, so beside a steep edge they take in its tail.", "The rest of the states lies in shells that aren't named, such as most elements' outer s, or in no orbital, as between the atoms. Most metals' empty p shells aren't projected on, so their neighbours' counts and shares take in part of that weight.", "The remaining notes are on the crystal's structure and ground state.", "r²SCAN can give a metal moments that are too large, or that the real one lacks, and can choose the wrong order."], "structure": {"cell": {"a": 3.619, "c": 4.074}, "sites": [["V", "2e", 0, 0.5, 0.5], ["Cu", "1a", 0, 0, 0], ["Ga", "1c", 0.5, 0.5, 0]], "relaxed_in": "r²SCAN", "starting_structure": "a calculated one from the Alexandria database"}, "values": {"filled_shells": {"V 3d": {"electrons_per_atom": 4.0, "centre_eV": -1.54, "lower_mark_eV": -3.9, "upper_mark_eV": -0.4}, "Cu 3d": {"electrons_per_atom": 9.6, "centre_eV": -3.37, "lower_mark_eV": -4.1, "upper_mark_eV": -2.1}, "Ga 4s": {"electrons_per_atom": 1.2, "centre_eV": -7.16, "lower_mark_eV": -9.0, "upper_mark_eV": -2.9}, "Ga 4p": {"electrons_per_atom": 2.7, "centre_eV": -3.19, "lower_mark_eV": -6.1, "upper_mark_eV": -0.9}}, "states_at_the_fermi_level_per_eV_per_atom": 0.43, "mean_states_per_eV_per_atom_in_ranges_from_the_fermi_level": {"−1.5 to 0 eV": 1.02, "−0.3 to 0 eV": 0.54, "0 to 0.3 eV": 0.36, "0 to 1.5 eV": 0.43}, "shares_at_the_fermi_level_percent": {"V 3d": 70, "Ga 4p": 11, "Cu 3d": 6, "the rest": 12}, "states_at_the_fermi_level_per_eV_per_atom_of_its_element": {"V 3d": 0.6, "Cu 3d": 0.11, "Ga 4s": 0.007, "Ga 4p": 0.19}}, "ground_state": {"method": "r²SCAN", "program": "our DFT code", "energy_above_hull_meV_per_atom": 0, "magnetic_order": "antiferromagnetic"}, "notes_on_the_results": {"notes": ["Within 1.5 eV of the Fermi level the density of states, per eV and atom and averaged over about 0.1 eV, is highest (1.43) at −0.95 eV. It stays above half of that from −2.38 to −0.33 eV, which reaches beyond those 1.5 eV. Within 1.5 eV of the Fermi level it is lowest (0.27) at +0.90 eV."]}, "run_times": {"this_property": ["Our DFT code, r²SCAN single point with density of states (8 atoms, 500 k-points, 2,592-point k-mesh for the density of states, spin-polarised): 25 s on 16 vCPUs (AMD EPYC)."]}}